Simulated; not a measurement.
{"step": "IrCp(CO)2* + O* → IrCp(CO)* + CO2*", "covered_by": "O*, 8 in the cell, or 5.0 a nm²", "abbreviations": {"Cp": "cyclopentadienyl, C5H5"}, "face": "Ir(111)", "about": "Part of a network of reactions for the thermal atomic layer deposition of Ir on itself. The slab was cut from the crystal at rev-vdW-DF2's lattice (a = 3.859 Å), and is 11.1 Å thick, with its lowest 67% of atoms held. In rev-vdW-DF2's tests of this slab with Cl, CO and an adatom, a finer k-mesh than the energies' moved an energy of adsorption by up to 0.02 eV (1.0%), a wider cell (where the site was the same) by 0.05 eV (2.3%), and more held layers by 0.06 eV (2.9%), where the percentages are of those energies' mean size.", "method": "Plane-wave PAW DFT in our DFT code. rev-vdW-DF2 made the structures and vibrations, from starts that learned potentials proposed, and r²SCAN+rVV10, optB88-vdW and RPBE are single points on those structures. optB88-vdW is close kin to rev-vdW-DF2, so their agreement shows little. RPBE has no dispersion, so it binds large fragments too weakly, to the slab and to each other. A star marks what is adsorbed. Energies are electronic, with no zero-point energy unless they say so. PET-MAD ran with D3 dispersion. The slab is Ir150, with its lowest 100 atoms held, in a cell of 1.61 nm² by 30 Å, with a dipole correction. Its k-mesh is 2×2 shifted for structures and 3×3 shifted for energies, which are extrapolated from a Gaussian smearing of 0.2 eV. Each energy had a search for lower electronic states. rev-vdW-DF2's also tested for a magnet, and the other methods have spin only where it found one. In a bond or a structure the slab's atoms are marked (s) and the layer's (l), and z is from the slab's highest atom under the layer alone. Atoms count as bonded within 1.22 times the sum of their covalent radii plus 0.1 Å, and hollows of different stacking aren't told apart. Wavenumbers are with the slab held still, so by the reduced mass the stretch of a bond to one of its atoms is too low, by up to about half where that atom is much the lighter. The layer is held still too, so the stretch of a heavy atom's bond to one of its light atoms can be several times too low. The layer's copies are spectators, and whatever the equation names is added to them. Every structure has that same count, which stay whole on the slab but are arranged anew, and its energy is taken against the layer alone, as its own search arranged it, which needn't be the lowest way. What is added can squeeze the spectators into the rest of a small cell, which can cost more than on a wide face at this coverage. Only a metal atom that is added, bare or in a complex, may bond to spectators, and not if one of its ligands is their like. Any other bond to one counts as another species, and so as another step. Whether such a layer would form, or last at a process's temperature, isn't tested here. Each reactant and product is at its lowest found, in a cell of its own with the whole layer. But IrCp(CO)2* was sought by landing the free molecule, so a lower form may lie behind a barrier. A path may pass through such a form, and the values still count from the given one.", "the_layer_alone_in_rev-vdW-DF2": {"copies_by_their_bonds": {"O to 3 Ir": 8}}, "search": "The learned potential PET-MAD began 18 scans and 40 guesses with the bonds half made, tried tops in 64 further arrangements of the spectators, and refined the lowest. DFT tried 1 of its lowest paths, and a lower one may exist. Moves between sites, of the spectators too, are taken to be faster than the step.", "known_errors": ["Against 15 barriers of small molecules on Ru, Rh, Ir and NiAl, derived from measurements (three are those of functionals that match molecular beams, one of them RPBE), the mean absolute error was 0.41 eV (46% of the mean size) in rev-vdW-DF2, 0.50 (55%) in r²SCAN+rVV10, 0.35 (39%) in optB88-vdW and 0.16 (18%) in RPBE. On average rev-vdW-DF2 put the 7 from the gas 0.56 eV (77%) too low, the 5 splittings on the surface 0.29 eV (31%) too low and the 3 recombinations 0.28 eV (22%) too high. In rev-vdW-DF2, 29 differences between them of over 0.2 eV (0.87 on average) were 58% off, and 86% had the right sign. So rev-vdW-DF2 missed our pass mark (0.2 eV and 25%, with differences under 50% off and 85% right in sign). RPBE met it. Trends between faces are barely tested. No measured case had a halogen, a precursor or a large ligand, or was on Mo or a silicide.", "In all 26 whole reactions that were checked against tabulated enthalpies (of metal halides, carbonyls and RuO₄), all four methods put the way from the gaseous precursor to the film too far uphill, by a mean 1.6 to 1.9 eV a molecule (47% to 57% of the mean size). Their spread doesn't show this error, and how it's shared among the steps is unknown.", "That check is of clean faces. Among spectators only two values were checked, water's binding among O on Ru and CO's barrier to burning among O on Rh (with 0.44 of a layer, against the measured 0.5), and the mean absolute error was 0.18 eV (20% of the mean size) in rev-vdW-DF2, 0.33 (37%) in r²SCAN+rVV10, 0.18 (21%) in optB88-vdW and 0.27 (30%) in RPBE. These are too few for a pass.", "A lower arrangement may exist. A fragment that is no step's reactant has seldom had such a start.", "Of 161 random states and tops on covered faces, a search twice as long from another seed found one lower by over 0.1 eV for 29 (18%), by 1.12 eV at most, and only a higher one for 25. It found one for 1 of the 2 that had none.", "In 14 random cases with no spin in the narrower cells, VASP's r²SCAN+rVV10 gave the saddles' heights over their two ends within 0.008 eV of this program's on average (1.0% of their mean size), and 0.04 eV at worst."], "outcome": "The top is a saddle that was converged on DFT's forces, with a negative curvature along its mode. DFT relaxations from its two sides gave the structures before and after it. Those could stop at 0.05 eV/Å, so either may be a shelf and no true minimum.", "top_above_the_reactants_eV": {"covered": {"rev-vdW-DF2": 1.65, "r²SCAN+rVV10": 1.87, "optB88-vdW": 1.59, "RPBE": 1.59, "range": "0.28 eV, 17% of their mean size (0.28 eV without RPBE)"}}, "rates": {"about": "By transition-state theory, at kT/h over the highest in free energy of the top and the two sides, with no tunnelling, diffusion or count of equivalent paths. Where two fragments meet, a constant is per site, and is to be multiplied by both coverages. The adsorbate's atoms vibrate harmonically on a rigid slab, with imaginary modes and those under 50 cm⁻¹ raised to that, which understates the entropy of what is loosely bound. They leave out the layer's own vibrations and the entropy of its arrangements. The products apart have no energy here, so no rise to them is counted.", "°C": [200, 300, 400], "forward": {"rev-vdW-DF2_zero_point_change_to_the_top_eV": -0.04, "rev-vdW-DF2_prefactor_over_the_top_at_300_°C_per_s": "2.1e+13", "log10_rate_constant_per_s": {"rev-vdW-DF2": [-3.9, -0.8, 1.3], "r²SCAN+rVV10": [-6.3, -2.8, -0.3], "optB88-vdW": [-3.2, -0.3, 1.8], "RPBE": [-3.3, -0.3, 1.8], "range": [3.1, 2.5, 2.1], "range_without_RPBE": [3.1, 2.5, 2.1]}}}, "in_rev-vdW-DF2": {"apart": {"IrCp(CO)2*": "Ir to 3 Ir; C to 1 Ir (×5)", "O*": "O to 3 Ir"}, "along_the_path": {"before": {"eV_against_the_top_on_the_structures_mesh": -1.23, "parting_Ir1–C14_Å": 2.07, "forming_C14–O16_Å": 3.41, "bonded": "Ir to 3 Ir; C to 1 Ir (×3); O to 3 Ir"}, "top": {"eV_against_the_top_on_the_structures_mesh": 0.0, "parting_Ir1–C14_Å": 2.42, "forming_C14–O16_Å": 1.84, "bonded": "Ir to 3 Ir; C to 1 Ir (×3); O to 2 Ir"}, "after": {"eV_against_the_top_on_the_structures_mesh": -0.56, "parting_Ir1–C14_Å": 2.81, "forming_C14–O16_Å": 1.32, "bonded": "Ir to 3 Ir; C to 1 Ir (×3); O to 1 Ir"}}, "at_the_top": {"bonds_to_the_slab_Å": {"Ir1–Ir(s)": [2.62, 2.66, 2.74], "C2–Ir(s)": [2.18], "C4–Ir(s)": [2.17], "C14–Ir(s)": [2.01], "O16–Ir(s)": [2.04, 2.13]}, "own_bonds_Å": {"C2–C4": 1.51, "C4–C6": 1.44, "Ir1–C8": 2.2, "C6–C8": 1.42, "Ir1–C10": 2.18, "C2–C10": 1.49, "C8–C10": 1.46, "Ir1–C12": 1.87, "C12–O13": 1.16, "Ir1–C14": 2.42, "C14–O15": 1.18}, "bader_charge_e": -0.49, "bader_charges_e": {"Ir1": 0.41, "C2": -0.1, "C4": -0.11, "C6": -0.02, "C8": -0.1, "C10": -0.07, "C12": 0.97, "O13": -1.08, "C14": 1.0, "O15": -1.08, "O16": -0.72}, "work_function_eV": {"the_layer_alone": 6.11, "with_it": 5.55}, "wavenumbers_cm-1": "366i 51 62 78 85 123 129 140 159 172 208 232 255 318 343 362 392 422 461 490 519 561 588 619 727 754 771 787 854 864 927 944 969 1029 1048 1058 1206 1220 1283 1335 1359 1803 2000 2953 2983 3067 3086 3116", "to_the_nearest_spectators_Å": ["H5–O(l) 2.49", "H7–O(l) 2.60", "O16–O(l) 3.02"], "structure_Å": "Ir1 0.00 0.00 2.08; C2 2.96 1.08 2.06; H3 3.62 1.90 2.38; C4 3.62 -0.29 2.03; H5 4.68 -0.34 2.31; C6 2.75 -1.17 2.78; H7 2.95 -2.23 2.95; C8 1.71 -0.44 3.40; H9 1.19 -0.80 4.30; C10 1.76 0.94 2.94; H11 1.46 1.80 3.54; C12 -0.97 0.99 3.33; O13 -1.54 1.67 4.07; C14 -2.24 -0.90 1.88; O15 -2.54 -1.53 2.83; O16 -3.51 0.39 1.56; Ir(s) 1.17 -0.90 -0.13; Ir(s) -0.18 1.50 -0.06; Ir(s) -1.54 -0.87 -0.01; Ir(s) 2.58 1.51 -0.05; Ir(s) 3.87 -0.84 -0.05; Ir(s) -4.25 -0.85 -0.02; Ir(s) -2.98 1.45 -0.11; O(l) 6.60 0.79 1.22; O(l) 3.87 -3.94 1.22; O(l) -5.67 -1.71 1.24"}}, "notes": ["Some of the clean face's values are from a cell of another width.", "The clean face's top is no saddle.", "The two faces' tops are bound in unlike ways, so their difference includes a change of path."], "doubts": ["Some of these results are doubtful; see the notes after them."], "notes_on_the_results": {"doubts": ["IrCp(CO)2* has a ring that lies on the surface, and holds its Ir by only one carbon, so it's well on the way to splitting.", "IrCp(CO)2* on the clean face has a ring that lies on the slab, and holds its Ir by only one carbon, so it's well on the way to splitting."]}, "run_times": ["a search for a fragment's layers with the learned potential PET-MAD (179 atoms): 2,130 s on 16 vCPUs (AMD EPYC).", "anneals by molecular dynamics, and relaxations with a learned potential, and not DFT (158 atoms): 141 s on one shared H100.", "relaxations with a learned potential, and not DFT (158 atoms): 1 s on one shared H100.", "rev-vdW-DF2 relaxation of a slab in our DFT code, 4 runs (158 atoms): 162 to 243 s each on 16 vCPUs (AMD EPYC).", "a run of our DFT code that needed more memory, 3 runs (158 to 174 atoms): 214 to 696 s each on 16 vCPUs (AMD EPYC, Intel Xeon).", "rev-vdW-DF2 single point on a slab in our DFT code, with a search for lower electronic states, 3 runs (158 to 174 atoms): 683 to 1,014 s each on 32 vCPUs (AMD EPYC).", "a search for a fragment's poses with the learned potential PET-MAD (165 atoms): 2,507 s on 16 vCPUs (AMD EPYC).", "a search for a step's saddles with the learned potential PET-MAD, 2 runs (166 to 174 atoms): 4,864 to 7,893 s each on 16 vCPUs (AMD EPYC).", "a search for a fragment's poses among spectators with the learned potential PET-MAD (173 atoms): 2,283 s on 16 vCPUs (Intel Xeon).", "rev-vdW-DF2 search for a saddle and its ends in our DFT code, with the learned potential PET-MAD choosing the steps (174 atoms): 13,112 s on 16 vCPUs (Intel Xeon).", "r²SCAN+rVV10 single point on a slab in our DFT code, with a search for lower electronic states, 2 runs (158 to 174 atoms): 763 to 910 s each on 16 vCPUs (AMD EPYC).", "optB88-vdW single point on a slab in our DFT code, with a search for lower electronic states, 2 runs (158 to 174 atoms): 325 to 333 s each on 16 vCPUs (AMD EPYC).", "RPBE single point on a slab in our DFT code, with a search for lower electronic states, 2 runs (158 to 174 atoms): 180 to 229 s each on 16 vCPUs (AMD EPYC).", "rev-vdW-DF2 single point on a slab in our DFT code, with a search for lower electronic states (158 atoms): 134 s on 16 vCPUs (AMD EPYC).", "rev-vdW-DF2 force constants of an adsorbate by finite differences in our DFT code, 3 runs (174 atoms): 2,023 to 3,502 s each on 16 vCPUs (AMD EPYC, Intel Xeon)."]}